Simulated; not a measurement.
{"subject": "Diffusion of one Hf adatom on monolayer MoSe₂", "series": ["Adatoms on monolayer MoSe₂, in which the adatom changes", "Hf adatoms on free-standing monolayers, in which the monolayer changes"], "substrate": "The cell has Mo₁₆Se₃₂ and one adatom, in 13.22 × 13.22 Å at 60°, and is 18.8 Å high. The sheet is free-standing, with no atom held, and its unstrained r²SCAN+rVV10 lattice constant is 3.304 Å. The clean slab was relaxed in each semilocal method, also from one random shake, which found nothing lower by over 0.02 eV.", "method": {"r²SCAN+rVV10": "Plane-wave PAW in the DFT code, with a cutoff of 450 eV (the middle of a smooth one), 2 × 2 k-points centred on Γ, Gaussian smearing of 0.01 eV extrapolated to zero, and a dipole correction. Spin is collinear, with a free moment. Each site and saddle is converged to 0.03 eV/Å on DFT's own forces, and each saddle's DFT curvature along its path is negative or nearly zero, unless a doubt says otherwise. Forces had an SCF tolerance of 1e-6 eV an atom, which is looser than the default. Each energy had the default, and the program's search for lower electronic states.", "rev-vdW-DF2": "Converged in the same way at its own lattice constant (-0.0%), with a cutoff of 420 eV. r²SCAN+rVV10's points didn't give its barriers, so it had a search of its own, from those paths.", "PBEsol": "Converged in the same way at its own lattice constant (-1.1%), with a cutoff of 420 eV. r²SCAN+rVV10's points didn't give its barriers, so it had a search of its own, from those paths.", "HSE06+D3(BJ)": "Single points on r²SCAN+rVV10's structures, at 420 eV, with the search for lower electronic states. D3 has its published weights, under which its coefficients can jump along a path, so the barriers are HSE06's without it. Only each route's highest saddle was repeated.", "search": "The learned potential PET-MAD-S v1.6.0, corrected to this case's 41 r²SCAN+rVV10 points, proposed the structures. From 7 unlike places it found 2 sites and traced 2 paths between sites. Exchange with the surface's atoms isn't covered. Every energy here is DFT's, but which sites a saddle joins, and the stability of each point in other directions, rest on that corrected potential.", "left_out": "The energies have no zero-point or thermal part, and no spin–orbit coupling. The cell is neutral, and the surface has no defects but those named."}, "known_errors": ["Against 87 measured barriers on flat faces, mostly of metals, r²SCAN+rVV10's median error is 26% (0.08 eV), more often too high than too low, which misses our mark of 20%. Between cases that share an adatom or a substrate and differ by over 0.1 eV, it has the right order in 169 of 186 pairs, with a mean error of 47% of the mean difference. The measurements have errors too, and those of different laboratories sometimes differ severalfold. Only 9 of them aren't on metals (Ge(001), Si(001), TiO2(110), graphene), and there the median error is 31% (0.09 eV), or 26% in PBEsol.", "Against 26 measured adsorption energies of metal atoms, nearly all on metals, r²SCAN+rVV10's median error is 26% (0.53 eV; always guessing the measured median gives 15%), and it binds too strongly in 21. That misses our mark of 10%.", "A harder search from other starts, begun on another potential, was made for 10 random cases of this sort. It changed 1 of 8 barriers by over 0.03 eV (+0.03 eV), and 1 more had a value in only one of the searches. Rearranged structures are only met by chance, and it met one over 0.1 eV below the usual search's lowest in none of those cases. In one its lowest site was 0.4 eV (15%) higher.", "In 5 random cases on sheets, a wider cell changed barriers by a mean of 0.01 eV (2% of their mean size) and at most 0.02 eV, and adsorption energies by a mean of 0.03 eV (1% of their mean size) and at most 0.08 eV. In 1 case the larger cell gave no barrier."], "meanings": "An adsorption energy is from the clean slab and the free atom, and is negative where the atom binds. A barrier for hopping is the highest saddle on the lowest route that was found from the adatom's lowest site to a copy of it, less that site's energy. A structure counts as rearranged, and not as a site, if an atom of the slab has left its place, or if the adatom lies over 2 Å below where it would touch the slab from above (by covalent radii).", "doubts": ["Some of these results are doubtful; see the notes after them."], "energies_eV": {"barrier for hopping, in the easiest direction": {"rev-vdW-DF2": 0.525, "PBEsol": 0.536}, "adsorption energy": {"r²SCAN+rVV10": -2.312, "rev-vdW-DF2": -2.179, "PBEsol": -2.552, "HSE06+D3(BJ)": -2.297}, "adsorption energy in the rearranged structure": {"r²SCAN+rVV10": -4.563}}, "not_found": ["r²SCAN+rVV10 has no barrier for hopping in the easiest direction, as it didn't converge on a saddle at the top of the path."], "agreement_between_methods": ["The barrier for hopping spans 0.011 eV among these 2 methods, or 2% of their mean size.", "The adsorption energy spans 0.373 eV among these 4 methods, or 16% of their mean size.", "They agree on the sign of each energy that more than one of them gives."], "rates_per_second": {"about": "At 25, 100, 250 and 400 °C, for crossing one copy of that saddle from the site that its barrier counts from, by transition-state theory with no tunnelling or recrossing. The prefactors haven't been checked against measurements, and an error of 0.1 eV in a barrier changes a rate 49-fold at 25 °C and 5.6-fold at 400 °C.", "hopping, in the easiest direction": {"prefactor": "6.2e12, 7.8e12, 1.1e13, 1.4e13 (assumed to be kT/h, so these rates may be tenfold off or more)", "rev-vdW-DF2": "8.3e3, 6.3e5, 9.5e7, 1.6e9", "PBEsol": "5.4e3, 4.5e5, 7.5e7, 1.4e9", "fastest_over_slowest": "1.5, 1.4, 1.3, 1.2"}}, "sites_and_saddles_in_r²SCAN+rVV10": {"lowest site": {"place": "the site above Mo", "nearest_neighbours_A": "2 Se at 2.54, 1 Se at 2.60, 1 Mo at 3.31", "height_over_the_clean_slab's_outermost_atom_A": 1.69, "most_displaced_atom_of_the_slab": "Se, by 0.14 Å", "adatom's_Bader_charge_e": 1.06, "adatom's_Hirshfeld_moment_muB": 1.92, "cell's_moment_muB": 4.0, "highest_filled_and_lowest_empty_level_at_the_sampled_k_points_from_the_vacuum_eV": {"r²SCAN+rVV10": [-4.02, -3.7], "HSE06+D3(BJ)": [-4.13, -3.39]}, "atoms_around_the_adatom_A": "Hf 0.00 0.00 0.00; Se -0.08 -1.98 -1.60; Se 1.68 1.05 -1.59; Se -1.73 1.00 -1.66; Mo -0.02 0.01 -3.31; Se 3.25 -1.88 -1.68"}, "other site 1": {"energy_over_the_lowest_site_eV": 0.156, "place": "a hexagon's centre", "nearest_neighbours_A": "3 Se at 2.38", "height_over_the_clean_slab's_outermost_atom_A": 1.21, "most_displaced_atom_of_the_slab": "Se, by 0.35 Å", "adatom's_Bader_charge_e": 1.54, "adatom's_Hirshfeld_moment_muB": 0.0, "highest_filled_and_lowest_empty_level_at_the_sampled_k_points_from_the_vacuum_eV": {"r²SCAN+rVV10": [-4.01, -3.54]}, "atoms_around_the_adatom_A": "Hf 0.00 0.00 0.00; Se -1.88 -1.09 -0.98; Se 0.00 2.17 -0.98; Se 1.88 -1.08 -0.99; Mo -1.58 0.92 -2.81; Mo 0.00 -1.83 -2.81; Mo 1.58 0.91 -2.81; Se -3.31 1.91 -1.24; Se 0.00 -3.82 -1.24; Se 3.31 1.91 -1.24"}, "rearranged structure": {"energy_over_the_lowest_site_eV": -2.252, "nearest_neighbours_A": "1 Se at 2.37, 2 Se at 2.79, 2 Mo at 2.84", "height_over_the_clean_slab's_outermost_atom_A": 0.42, "most_displaced_atom_of_the_slab": "Se, by 2.63 Å, with its neighbours 1 Hf at 2.37 Å", "adatom's_Bader_charge_e": 1.67, "adatom's_Hirshfeld_moment_muB": 0.24, "cell's_moment_muB": 2.0, "highest_filled_and_lowest_empty_level_at_the_sampled_k_points_from_the_vacuum_eV": {"r²SCAN+rVV10": [-5.69, -5.24]}, "atoms_around_the_adatom_A": "Hf 0.00 0.00 0.00; Se -0.78 -0.44 2.19; Se 2.74 -0.27 -0.45; Se 1.14 2.51 -0.45; Mo 1.17 -1.24 -2.27; Mo -0.49 1.63 -2.27; Mo -2.07 -1.19 -2.18; Se 1.10 -3.06 -0.49; Se -2.10 2.49 -0.49; Se -2.09 -3.05 -0.47; Se -3.69 -0.28 -0.47; Mo 2.80 1.62 -2.14; Se -0.48 -0.27 -3.90"}}, "in_the_other_searches": {"rev-vdW-DF2": {"lowest site": {"place": "the site above Mo", "nearest_neighbours_A": "3 Se at 2.62, 1 Mo at 3.41", "size_of_the_adatom's_moment_muB": 0.97}, "saddle of the easiest hop": {"place": "0.8 Å from a hexagon's centre", "nearest_neighbours_A": "2 Se at 2.46", "size_of_the_adatom's_moment_muB": 0.15}}, "PBEsol": {"lowest site": {"place": "the site above Mo", "nearest_neighbours_A": "3 Se at 2.59, 1 Mo at 3.36", "size_of_the_adatom's_moment_muB": 0.89}, "saddle of the easiest hop": {"place": "0.8 Å from a hexagon's centre", "nearest_neighbours_A": "2 Se at 2.40, 1 Se at 2.87", "size_of_the_adatom's_moment_muB": 1.09}}}, "clean_surface": {"band_edges_on_a_Γ_centred_3x3_mesh_from_the_vacuum_eV": {"r²SCAN+rVV10": [-5.58, -4.01], "HSE06+D3(BJ)": [-5.72, -3.81]}, "the_same_at_the_k_points_of_the_adatom's_runs,_which_can_miss_the_edges": {"r²SCAN+rVV10": [-5.69, -3.86], "HSE06+D3(BJ)": [-5.86, -3.64]}}, "free_atom": {"moment_muB": {"r²SCAN+rVV10": 2.0, "rev-vdW-DF2": 2.0, "PBEsol": 2.0, "HSE06+D3(BJ)": 2.0}}, "notes_on_the_results": {"doubts": ["The search met a structure in which the atom has gone beneath the surface, or displaced or reacted with its atoms, and which is 2.25 eV lower in r²SCAN+rVV10, 2.18 eV lower in rev-vdW-DF2 and 2.19 eV lower in PBEsol. So any barriers are those of a metastable adatom, and the barrier to that structure, which wasn't calculated, may be lower.", "In rev-vdW-DF2 the spin differs between a site and its saddle. The barrier assumes that it changes freely, and a crossing of the two states elsewhere on the path could lie higher.", "The methods give the adatom unlike spins at its lowest site, with 1.9 μB in r²SCAN+rVV10, 1.0 μB in rev-vdW-DF2, 0.9 μB in PBEsol and 1.9 μB in HSE06+D3(BJ)."]}, "run_times": ["r²SCAN+rVV10 scan of a sheet's lattice constant in the DFT code (3 atoms): 17 s on 8 vCPUs (AMD EPYC).", "r²SCAN+rVV10 relaxation of a clean slab (48 atoms): 177 s on 16 vCPUs (AMD EPYC).", "search for sites and paths on the learned potential PET-MAD-S v1.6.0 (49 atoms): 92 s on 8 vCPUs (AMD EPYC).", "r²SCAN+rVV10 single points that steer the search in the DFT code, 5 runs (49 atoms): 13 to 44 s each on one H100.", "search for sites and paths on the learned potential PET-MAD-S v1.6.0, corrected to the DFT points so far, 13 runs (49 atoms): 74 to 377 s each on 8 vCPUs (AMD EPYC, Intel Xeon).", "r²SCAN+rVV10 points that settle a minimum, and its search for lower states, in the DFT code, 3 runs (49 atoms): 39 to 74 s each on one H100.", "r²SCAN+rVV10 points that settle a saddle, and its search for lower states, in the DFT code, 3 runs (49 atoms): 49 to 70 s each on one H100.", "r²SCAN+rVV10 single point of a clean slab, with the search for lower states, in the DFT code (48 atoms): 176 s on 16 vCPUs (AMD EPYC).", "r²SCAN+rVV10 states of a free atom in the DFT code (1 atoms): 61 s on 8 vCPUs (AMD EPYC).", "r²SCAN+rVV10 single point of a clean slab, for its band edges, in the DFT code (48 atoms): 9 s on one H200.", "rev-vdW-DF2 scan of a sheet's lattice constant in the DFT code (3 atoms): 22 s on 8 vCPUs (AMD EPYC).", "rev-vdW-DF2 relaxation of a clean slab, 2 runs (48 atoms): 13 to 74 s each on 16 vCPUs (AMD EPYC).", "rev-vdW-DF2 single point of a clean slab, with the search for lower states, in the DFT code (48 atoms): 49 s on 16 vCPUs (AMD EPYC).", "rev-vdW-DF2 states of a free atom in the DFT code (1 atoms): 70 s on 8 vCPUs (Intel Xeon).", "rev-vdW-DF2 points that settle a minimum, and its search for lower states, in the DFT code, 5 runs (49 atoms): 34 to 75 s each on one H100.", "rev-vdW-DF2 single points that steer the search in the DFT code, 3 runs (49 atoms): 22 to 28 s each on one H100.", "rev-vdW-DF2 points that settle a saddle, and its search for lower states, in the DFT code (49 atoms): 55 s on one H100.", "PBEsol scan of a sheet's lattice constant in the DFT code (3 atoms): 14 s on 8 vCPUs (AMD EPYC).", "PBEsol relaxation of a clean slab, 2 runs (48 atoms): 9 to 67 s each on 16 vCPUs (AMD EPYC).", "PBEsol single point of a clean slab, with the search for lower states, in the DFT code (48 atoms): 39 s on 16 vCPUs (AMD EPYC).", "PBEsol states of a free atom in the DFT code (1 atoms): 22 s on 8 vCPUs (AMD EPYC).", "PBEsol points that settle a minimum, and its search for lower states, in the DFT code, 3 runs (49 atoms): 43 to 96 s each on one H100.", "PBEsol single points that steer the search in the DFT code, 3 runs (49 atoms): 12 to 17 s each on one H100.", "PBEsol points that settle a saddle, and its search for lower states, in the DFT code (49 atoms): 46 s on one H100.", "HSE06+D3(BJ) single point of a clean slab, with the search for lower states, in the DFT code (48 atoms): 41 s on one H200.", "HSE06+D3(BJ) states of a free atom in the DFT code (1 atoms): 47 s on 8 vCPUs (AMD EPYC 9755).", "HSE06+D3(BJ) single point of a clean slab, for its band edges, in the DFT code (48 atoms): 15 s on one H200.", "HSE06+D3(BJ) single points, with the search for lower states, in the DFT code (49 atoms): 70 s on one H100."]}